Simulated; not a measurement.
{"formula": "MgSnF6", "space_group": "P312", "property": "refractive index and optical absorption", "method": {"name": "r²SCAN by independent particles, moved to HSE06's gap, without excitons, local fields, phonons or spin–orbit coupling", "program": "dft", "known_error": "In our tests on 54 crystals with direct gaps over 1.2 eV, it missed the refractive index measured below the gap by 3% on average, while Abbe numbers were about a quarter too high, and absorption near the edge was often only half the measured."}, "notes": ["The onsets rest on HSE06's gap, which is too narrow in such halides, and leave out excitons, which lower a real edge and so take back part of that error. In our tests on five, that gap lay from 1.5 eV under the measured edge of absorption to 0.3 above it.", "The remaining notes are on the crystal's structure and ground state.", "The gap of a halide in r²SCAN is typically 25 to 35% too narrow, by our tests."], "caution": "The crystal's structure or ground state is in some doubt; see the notes after the results.", "structure": {"cell": {"a": 4.941, "c": 4.707}, "sites": [["Mg", "1a", 0, 0, 0], ["Sn", "1d", "1/3", "2/3", 0.5], ["F", "6l", 0.0217, 0.3343, 0.2522]], "relaxed_in": "r²SCAN", "starting_structure": "a calculated one from the Alexandria database"}, "values": {"refractive_index_at_long_wavelengths": 1.44, "electronic_permittivity": 2.07, "refractive_index_at_589_nm": 1.44, "refractive_index_at_589_nm_by_polarisation": {"across c": 1.44, "along c": 1.45}, "birefringence_at_long_wavelengths": 0.005, "birefringence_at_589_nm": 0.005, "abbe_number": 94, "onset_of_direct_absorption_at_1_per_μm_eV": 7.76, "onset_above_band_gap_eV": 0.16, "onset_of_direct_absorption_at_10_per_μm_eV": 8.12, "direct_absorption_at_589_nm_per_μm": 0, "efficiency_of_an_ideal_solar_cell_0.5_μm_thick_by_direct_absorption_percent": 0.0}, "ground_state": {"method": "r²SCAN", "program": "dft", "energy_above_hull_meV_per_atom": 17, "magnetic_order": "none"}, "notes_on_the_results": {"notes": ["Every transition is moved up by 1.48 eV, which makes the least direct gap 7.72 eV, as in HSE06. The band gap in HSE06 is 7.60 eV, and without phonons nothing is absorbed between the two.", "The transition across r²SCAN's least direct gap, at Γ, is weak: its Kane energy 2|p|²/m is 0.09 eV, as a mean over polarisations (0.13 across c and 0.00 along c). That is summed over the 2 transitions within about 0.03 eV of the lowest. The first transition at that point whose mean Kane energy is 1 eV or more lies 0.05 eV higher.", "The polarisations' onsets lie close together: their spread, from where one reaches 1 per μm to where all do, is 0.03 eV.", "Up to 15 eV, the mean ε₂, smoothed by 0.1 eV, has peaks of 1.1 at 9.2 eV, 0.62 at 10.6 eV, 2.2 at 12.0 eV and 1.9 at 14.3 eV.", "The remaining notes are on the crystal's structure and ground state.", "The crystal lies 17 meV per atom above another structure of this formula, one from the Materials Project in space group R-3."]}, "run_times": {"this_property": ["HSE06 single point with band energies (8 atoms, 4×4×4 k-mesh, bands at 2 k-points): 15 s on 16 vCPUs (AMD EPYC).", "r²SCAN single point with independent-particle optics (8 atoms, 6×6×6 k-mesh, 58 bands, k·p interpolation between the k-points): 27 s on 4 vCPUs (Intel Xeon).", "r²SCAN single point with independent-particle optics (8 atoms, 6×6×6 k-mesh, 1 k-point for the optics, 17 empty bands): 9 s on 4 vCPUs (Intel Xeon).", "Together these used 6.4 vCPU-minutes."]}}